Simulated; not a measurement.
{"step": "Al(CH2CHCH2)(C2H5)2* → Al(C2H5)2* + CH2CHCH2*", "face": "NiAl(100)", "about": "Part of a network of reactions for the thermal atomic layer deposition of NiAl on itself. The slab was cut from the crystal at rev-vdW-DF2's lattice (a = 2.881 Å), and is 8.6 Å thick, with its lowest 57% of atoms held and Al outermost. In rev-vdW-DF2 its surface energy is 26% above that of the lowest face that was tried, (110), at chemical potentials midway between those of the film's equilibria with its two neighbouring solids. In rev-vdW-DF2's tests of this slab with Cl, CO and an adatom, a finer k-mesh than the energies' moved an energy of adsorption by up to 0.02 eV (1.4%), a wider cell (where the site was the same) by 0.007 eV (0.4%), and more held layers by 0.03 eV (1.9%), where the percentages are of those energies' mean size.", "method": "Plane-wave PAW DFT in our DFT code. rev-vdW-DF2 made the structures and vibrations, from starts that learned potentials proposed, and r²SCAN+rVV10, optB88-vdW and RPBE are single points on those structures. optB88-vdW is close kin to rev-vdW-DF2, so their agreement shows little, and RPBE has no dispersion, so it binds large fragments too weakly. A star marks what is adsorbed. Each fragment is alone in its cell on a clean face, where a film that grows is crowded and rough. Energies are electronic, with no zero-point energy unless they say so. The slab is Al48Ni36, with its lowest 48 atoms held, in a cell of 1.00 nm² by 27.5 Å, with a dipole correction. Its k-mesh is 2×2 shifted for structures and 3×3 shifted for energies, which are extrapolated from a Gaussian smearing of 0.2 eV. Each energy had a search for lower electronic states. rev-vdW-DF2's also tested for a magnet, and the other methods have spin only where it found one. Wavenumbers are with the slab held still, so by the reduced mass the stretch of a bond to one of its atoms is too low, by up to about half where that atom is much the lighter. Reactants and products are each at their lowest found, and apart, from runs that aren't among those timed here. Free molecules and solids were relaxed in rev-vdW-DF2 too, in cells and meshes of their own, and each method has one cutoff for them and the slab. Atoms count as bonded within 1.22 times the sum of their covalent radii plus 0.1 Å, and hollows of different stacking aren't told apart.", "search": "The learned potential PET-MAD began 32 scans, and refined the lowest, which it also tried at 24 other places. Another learned potential climbed from 32 copies of the lowest tops. DFT tried 4 of the lowest paths, and a lower one may exist. Moves between sites and conformers are taken to be faster than the step. One calculator jumped between all these structures, which is the likely cause of any warning on its trajectory's energy.", "known_errors": ["Against 15 barriers of small molecules on Ru, Rh, Ir and NiAl, derived from measurements (three are those of functionals that match molecular beams, one of them RPBE), the mean absolute error was 0.41 eV (46% of the mean size) in rev-vdW-DF2, 0.50 (55%) in r²SCAN+rVV10, 0.35 (39%) in optB88-vdW and 0.16 (18%) in RPBE. On average rev-vdW-DF2 put the 7 from the gas 0.56 eV (77%) too low, the 5 splittings on the surface 0.29 eV (31%) too low and the 3 recombinations 0.28 eV (22%) too high. In rev-vdW-DF2, 29 differences between them of over 0.2 eV (0.87 on average) were 58% off, and 86% had the right sign. So rev-vdW-DF2 missed our pass mark (0.2 eV and 25%, with differences under 50% off and 85% right in sign). RPBE met it. Trends between faces are barely tested. No measured case had a halogen, a precursor or a large ligand, or was on Mo or a silicide.", "In all 26 whole reactions that were checked against tabulated enthalpies (of metal halides, carbonyls and RuO₄), all four methods put the way from the gaseous precursor to the film too far uphill, by a mean 1.6 to 1.9 eV a molecule (47% to 57% of the mean size). Their spread doesn't show this error, and how it's shared among the steps is unknown.", "A random 162 steps were searched again on PET-MAD alone, about three times as hard and from another seed. In rev-vdW-DF2 its top was over 0.1 eV lower (about 14% of a typical barrier) in 24, and that much higher in 11. Only 10 of the lower ones were converged saddles that lead to the products, and those were at most 0.5 eV lower.", "As a test of the program alone, VASP made r²SCAN+rVV10 single points on the same structures for 1099 steps of smaller fragments without spin. Its barriers differed from our DFT code's by a mean 0.004 eV (0.6% of their mean size), and by at most 0.03."], "outcome": "The top is a saddle that was converged on DFT's forces, with a negative curvature along its mode. DFT relaxations from its two sides gave the structures before and after it. Those could stop at 0.05 eV/Å, so either may be a shelf and no true minimum.", "top_above_the_reactants_eV": {"rev-vdW-DF2": 0.07, "r²SCAN+rVV10": -0.02, "optB88-vdW": 0.16, "RPBE": 0.02, "range": "0.18 eV, of values near zero (0.18 eV without RPBE)"}, "top_above_the_free_molecule_eV": {"rev-vdW-DF2": -2.71, "r²SCAN+rVV10": -2.94, "optB88-vdW": -2.73, "RPBE": -1.2, "range": "1.74 eV, 73% of their mean size (0.23 eV without RPBE)", "signs": "agree"}, "reaction_energy_eV": {"rev-vdW-DF2": -0.63, "r²SCAN+rVV10": -0.66, "optB88-vdW": -0.58, "RPBE": -0.91, "range": "0.33 eV, 47% of their mean size (0.08 eV without RPBE)", "signs": "agree"}, "rates": {"about": "By transition-state theory, at kT/h over the highest in free energy of the top and the two sides, with no tunnelling, diffusion or count of equivalent paths. Where two fragments meet, a constant is per site, and is to be multiplied by both coverages. The adsorbate's atoms vibrate harmonically on a rigid slab, with imaginary modes and those under 50 cm⁻¹ raised to that, which understates the entropy of what is loosely bound.", "°C": [200, 300, 400], "forward": {"rev-vdW-DF2_zero_point_change_to_the_top_eV": -0.01, "rev-vdW-DF2_prefactor_over_the_top_at_300_°C_per_s": "6.4e+12", "log10_rate_constant_per_s": {"rev-vdW-DF2": [12.1, 12.2, 12.4], "r²SCAN+rVV10": [13.0, 13.1, 13.1], "optB88-vdW": [11.2, 11.5, 11.7], "RPBE": [12.6, 12.7, 12.7], "range": [1.8, 1.6, 1.4], "range_without_RPBE": [1.8, 1.6, 1.4]}}, "backward": {"rev-vdW-DF2_zero_point_change_to_the_top_eV": 0.0, "rev-vdW-DF2_prefactor_over_the_top_at_300_°C_per_s": "9.3e+11", "log10_rate_constant_per_s": {"rev-vdW-DF2": [4.4, 5.7, 6.7], "r²SCAN+rVV10": [5.1, 6.4, 7.2], "optB88-vdW": [4.1, 5.5, 6.4], "RPBE": [2.0, 3.7, 5.0], "range": [3.1, 2.7, 2.2], "range_without_RPBE": [1.0, 0.9, 0.8]}}, "from_the_gas": {"about": "Of an ideal gas that is trapped at every collision, and then either leaves or takes this step, on 15 sites a nm².", "collisions_per_site_and_s_at_10_Pa": [7200.0, 6500.0, 6000.0], "log10_chance_per_collision": {"rev-vdW-DF2": [0.0, 0.0, 0.0], "r²SCAN+rVV10": [0.0, 0.0, 0.0], "optB88-vdW": [0.0, 0.0, 0.0], "RPBE": [0.0, 0.0, 0.0], "range": [0.0, 0.0, 0.0], "range_without_RPBE": [0.0, 0.0, 0.0]}}}, "in_rev-vdW-DF2": {"apart": {"Al(CH2CHCH2)(C2H5)2*": "Al to 2 Al; C to 1 Al (×3)", "Al(C2H5)2*": "Al to 4 Al; C to 1 Al", "CH2CHCH2*": "C to 1 Al (×3)"}, "along_the_path": {"before": {"eV_against_the_top_on_the_structures_mesh": -0.01, "parting_Al1–C19_Å": 2.39, "bonded": "Al to 4 Al; C to 1 Al (×4)"}, "top": {"eV_against_the_top_on_the_structures_mesh": 0.0, "parting_Al1–C19_Å": 2.71, "bonded": "Al to 4 Al; C to 1 Al (×4)"}, "after": {"eV_against_the_top_on_the_structures_mesh": -0.06, "parting_Al1–C19_Å": 3.37, "bonded": "Al to 4 Al; C to 1 Al (×4)"}}, "at_the_top": {"bonds_to_the_slab_Å": {"Al1–Al(s)": [2.72, 2.77, 2.85, 2.9], "C9–Al(s)": [2.26], "C16–Al(s)": [2.04], "C19–Al(s)": [2.13], "C21–Al(s)": [2.03]}, "own_bonds_Å": {"Al1–C2": 1.99, "C2–C5": 1.54, "Al1–C9": 2.18, "C9–C12": 1.53, "C16–C19": 1.55, "C19–C21": 1.55}, "bader_charge_e": -2.23, "bader_charges_e": {"Al1": 1.35, "C2": -0.63, "C5": 0.03, "C9": -0.85, "C12": 0.03, "C16": -0.63, "C19": -0.64, "C21": -0.64}, "work_function_eV": {"clean": 4.22, "with_it": 3.9}, "largest_move_of_a_slab_atom_Å": 0.15, "wavenumbers_cm-1": "32i 51 64 88 94 114 131 144 156 174 205 209 229 252 268 299 351 373 394 457 478 500 561 569 607 614 793 876 897 926 944 956 971 980 983 1016 1061 1118 1150 1156 1175 1189 1199 1212 1344 1356 1358 1361 1371 1393 1430 1436 1439 1450 2761 2857 2871 2872 2878 2911 2912 2913 2934 2948 2967 2968 2971 2982 3001", "structure_Å": "Al1 0.00 0.00 1.96; C2 0.32 -0.70 3.80; H3 -0.13 -0.03 4.56; H4 -0.21 -1.67 3.88; C5 1.82 -0.90 4.07; H6 2.38 0.05 4.01; H7 2.00 -1.32 5.07; H8 2.27 -1.59 3.34; C9 -0.07 2.15 2.30; H10 0.84 1.86 2.88; H11 0.37 3.06 1.82; C12 -1.18 2.62 3.24; H13 -2.01 3.07 2.67; H14 -0.81 3.38 3.94; H15 -1.60 1.79 3.84; C16 -3.14 -1.89 1.99; H17 -2.34 -2.53 2.40; H18 -4.02 -2.00 2.66; C19 -2.67 -0.41 1.99; H20 -2.09 -0.24 2.92; C21 -3.83 0.62 1.97; H22 -4.71 0.19 2.47; H23 -3.55 1.51 2.56; Al(s) -0.36 2.10 0.06; Al(s) -1.93 -0.27 0.00; Al(s) 0.48 -1.82 0.00; Al(s) 2.09 0.49 0.02; Al(s) -3.51 -2.58 0.11; Al(s) -4.31 1.28 0.11"}}, "notes": ["No barrier was sought between the gas and its adsorbed state."], "run_times": ["a search for a fragment's poses with the learned potential PET-MAD (107 atoms): 1,380 s on 16 vCPUs (AMD EPYC).", "a search for a step's saddles with the learned potential PET-MAD (107 atoms): 991 s on 16 vCPUs (AMD EPYC).", "rev-vdW-DF2 search for a saddle and its ends in our DFT code, with the learned potential PET-MAD choosing the steps, 2 runs (107 atoms): 760 to 935 s each on 16 vCPUs (AMD EPYC, Intel Xeon).", "rev-vdW-DF2 relaxation of a slab in our DFT code (84 atoms): 53 s on 16 vCPUs (Intel Xeon).", "rev-vdW-DF2 single point on a slab in our DFT code, with a search for lower electronic states, 3 runs (84 to 107 atoms): 37 to 823 s each on 16 vCPUs (AMD EPYC, Intel Xeon).", "r²SCAN+rVV10 single point on a slab in our DFT code, with a search for lower electronic states, 2 runs (84 to 107 atoms): 130 to 185 s each on 16 vCPUs (AMD EPYC).", "optB88-vdW single point on a slab in our DFT code, with a search for lower electronic states, 2 runs (84 to 107 atoms): 73 to 92 s each on 16 vCPUs (Intel Xeon).", "RPBE single point on a slab in our DFT code, with a search for lower electronic states, 2 runs (84 to 107 atoms): 44 to 53 s each on 16 vCPUs (AMD EPYC, Intel Xeon).", "searches for saddles and their ends with a learned potential, and not DFT (107 atoms): 26 s on one shared H100.", "rev-vdW-DF2 force constants of an adsorbate by finite differences in our DFT code, 4 runs (107 atoms): 485 to 1,199 s each on 16 vCPUs (AMD EPYC, Intel Xeon)."]}